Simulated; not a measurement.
{"formula": "Sr2ZnNbO6", "space_group": "P2_1/c", "property": "magnetic moments under pressure", "method": {"name": "r²SCAN, from cells of slightly less and more volume with the shape and atoms relaxed, at 0 K", "program": "dft", "known_error": "In our tests of r²SCAN on three strongly magnetic metals, the net moment's fall with pressure was within 12% of the measured one in two of them, but three times too small in YFe₂, and in 29 crystals whose d ln m/d ln V was 1 or more, another meta-GGA found no magnetic order in half, and typically differed by a factor of two in the rest."}, "notes": ["The remaining notes are on the crystal's structure and ground state.", "r²SCAN can give a metal moments that are too large, or that the real one lacks, and can choose the wrong order."], "caution": "Some of these results are doubtful; see the notes after them.", "structure": {"cell": {"a": 5.644, "b": 5.613, "c": 9.745, "beta": 125.4}, "sites": [["Sr", "4e", 0.247, 0.0139, 0.7494], ["Zn", "2a", 0, 0, 0], ["Nb", "2d", 0.5, 0, 0.5], ["O", "4e", 0.209, 0.2265, 0.4743], ["O", "4e", 0.2484, 0.7336, 0.474], ["O", "4e", 0.3038, 0.0049, 0.254]], "relaxed_in": "r²SCAN", "starting_structure": "a calculated one from the Alexandria database"}, "values": {"log_moment_slope_with_log_volume": 0.36, "hydrostatic_bulk_modulus_GPa": 138}, "ground_state": {"method": "r²SCAN", "program": "dft", "energy_above_hull_meV_per_atom": 69, "magnetic_order": "ferromagnetic"}, "notes_on_the_results": {"notes": ["With 2% less and more volume (steps of 0.02 in ln V), and the shape and atoms relaxed, in the same magnetic order, the pressure changes by +2.92 and −2.61 GPa, which is a bulk modulus of 138 GPa. Each 1% of volume changes a by 0.28%, b by 0.35% and c by 0.34%, and the angles too.", "The integral of the spin density's size, which is 0.12 μB per atom, changes by −0.68% when squeezed and by +0.78% when stretched, so d ln m/d ln V is 0.36. The net moment doesn't change.", "Its elastic constants didn't settle whether the structure is mechanically stable, and these results are for it with its symmetry kept.", "The remaining notes are on the crystal's structure and ground state.", "The crystal's carriers and moments are those of holes in its anions' p bands. A functional without exact exchange spreads such holes too far, and so can a hybrid on the same symmetric structure. A real crystal would probably trap them, on single anions or in bonds between two, and not be a magnetic metal."]}, "run_times": {"this_property": ["r²SCAN relaxation in a fixed cell, 7 runs (20 atoms, 350 k-points, spin-polarised): from 45 s (1 step) to 2.2 min (3 steps) on 16 vCPUs (Intel Xeon), summing to 12 min."]}}